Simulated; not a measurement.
{"material": "amorphous Al₀.₇Ta₀.₃O₁.₅₄N₀.₁₇ on GaN", "family": "amorphous insulators on GaN and silicon carbide", "design": {"channel": "GaN", "host": "Al", "guest": "Ta", "share": 0.3, "nitrogen": 0.1}, "what": "one periodic stack of amorphous Al₀.₇Ta₀.₃O₁.₅₄N₀.₁₇ and GaN(0001), with two interfaces", "formula": "Al31Ga120Ta13H18N128O76", "method": "Quenched from the melt with the learned potential PET-MAD, and partly relaxed in r²SCAN with the channel's inner planes held. The barriers use this stack's line-up, HSE06 edges for the channel, and dielectric-dependent PBE0 edges for the vibrating glass. The channel is two mirrored halves, whose backs are capped with hydrogen and face each other across a gap.", "check_against_measurements": {"summary": "Barriers for holes were compared with 18 photoemission values from three groups, mostly of simple oxides on GaN. A change of insulator within one group's values was 0.63 eV off, against 1.03 eV for predicting no change, but among the metal oxides alone it was hardly better than predicting no change. Barriers for electrons failed the same check (1.6 eV off, no better than no change), and oxynitrides, the interface's own dipole and the other properties are unchecked.", "properties": {"barrier for holes": {"bar": "missed, with an error in a change of 0.63 eV, where 0.5 was allowed and predicting no change gives 1.03", "least_change_taken_as_resolved": "0.65 eV"}}, "failed": {"barrier for electrons": "an error in a change of 1.63 eV, against a bar of 0.50 and 1.60 for predicting no change"}}, "known_limit": "Against 12 measured cases on GaN and SiC, ten of this method's conduction edges were within about 0.8 eV, as often high as low. MgO's was about 3 eV too low, and that of an oxide of Al and Ti 1.5 eV too high. So a change in the barrier for electrons between insulators was no better than predicting none.", "caveats": ["By our own rule, a cell is partly crystallised if its cations' strongest Bragg peak is over half a perfect crystal's. Glassy ones have 0.15 to 0.4 of it, and some lie between.", "The hybrid's gaps of these glasses can miss those of real films by about 2 eV either way. Silica's is 9.9 eV against a measured 8.9 (Afanas'ev and Stesmans, 2000), and MgO's barriers on GaN are 2.3 eV for holes and 0.1 for electrons, against a measured 1.2 and 2.8 (Supardan and colleagues, 2019)."], "against_photoemission": "This very pair wasn't compared. In the check's Al₂O₃ on GaN, the insulator's conduction edge over the channel's valence edge is 0.13 eV above the median of 3 series of measurements (whose values span 0.8 eV), and the barrier for holes is within 0.1 eV of the median of 2 series of measurements (whose values span 0.8 eV). Nitrogen moves the valence edge, and this design may miss by another amount.", "quench_ps": 13.8, "partly_crystallised": false, "strongest_bragg_peak_of_the_cations": 0.247, "barriers_ev": {"electrons": 1.274, "holes": 1.648}, "r2scan_gap_at_one_k_point_ev": 1.587, "largest_force_left_ev_angstrom": 0.117, "structure_from_learned_potential": {"lattice_angstrom": [[9.567, 5.524, 0.0], [-9.567, 5.524, 0.0], [0.0, 0.0, 46.191]], "sites_fractional": [["Ga", 0.9933, 0.4973, 0.608], ["Ga", 0.1642, 0.8402, 0.6063], ["Ga", 0.9938, 0.0037, 0.6068], ["Ga", 0.1598, 0.336, 0.6079], ["Ga", 0.3322, 0.6697, 0.609], ["Ga", 0.3308, 0.1704, 0.6093], ["Ga", 0.4934, 0.5032, 0.6063], ["Ga", 0.6623, 0.8389, 0.6075], ["Ga", 0.4928, 0.0013, 0.6063], ["Ga", 0.6612, 0.339, 0.6074], ["Ga", 0.8349, 0.6729, 0.6048], ["Ga", 0.827, 0.1681, 0.6071], ["N", 0.1616, 0.6679, 0.5955], ["N", 0.3312, 0.0064, 0.593], ["N", 0.1655, 0.1708, 0.5948], ["N", 0.3256, 0.4993, 0.5931], ["N", 0.496, 0.8375, 0.5926], ["N", 0.4944, 0.3358, 0.5935], ["N", 0.6643, 0.6715, 0.5942], ["N", 0.8269, 0.0036, 0.5929], ["N", 0.6612, 0.1713, 0.5942], ["N", 0.8295, 0.5014, 0.5929], ["N", 0.9991, 0.8388, 0.5915], ["N", 0.993, 0.333, 0.5928], ["Ga", 0.1663, 0.6666, 0.5522], ["Ga", 0.3333, 0.0013, 0.551], ["Ga", 0.1672, 0.1675, 0.552], ["Ga", 0.3318, 0.4997, 0.5513], ["Ga", 0.4993, 0.8335, 0.5511], ["Ga", 0.499, 0.3331, 0.5514], ["Ga", 0.6662, 0.6676, 0.5513], ["Ga", 0.8323, 0.0002, 0.5511], ["Ga", 0.6662, 0.1674, 0.5515], ["Ga", 0.8332, 0.4997, 0.551], ["Ga", 0.0004, 0.8343, 0.5504], ["Ga", 0.9993, 0.3333, 0.5511], ["N", 0.0, 0.5, 0.5373], ["N", 0.1667, 0.8333, 0.5373], ["N", 0.0, 0.0, 0.5373], ["N", 0.1667, 0.3333, 0.5373], ["N", 0.3333, 0.6667, 0.5373], ["N", 0.3333, 0.1667, 0.5373], ["N", 0.5, 0.5, 0.5373], ["N", 0.6667, 0.8333, 0.5373], ["N", 0.5, 0.0, 0.5373], ["N", 0.6667, 0.3333, 0.5373], ["N", 0.8333, 0.6667, 0.5373], ["N", 0.8333, 0.1667, 0.5373], ["Ga", 0.0, 0.5, 0.495], ["Ga", 0.1667, 0.8333, 0.495], ["Ga", 0.0, 0.0, 0.495], ["Ga", 0.1667, 0.3333, 0.495], ["Ga", 0.3333, 0.6667, 0.495], ["Ga", 0.3333, 0.1667, 0.495], ["Ga", 0.5, 0.5, 0.495], ["Ga", 0.6667, 0.8333, 0.495], ["Ga", 0.5, 0.0, 0.495], ["Ga", 0.6667, 0.3333, 0.495], ["Ga", 0.8333, 0.6667, 0.495], ["Ga", 0.8333, 0.1667, 0.495], ["N", 0.1667, 0.6667, 0.4811], ["N", 0.3333, 1.0, 0.4811], ["N", 0.1667, 0.1667, 0.4811], ["N", 0.3333, 0.5, 0.4811], ["N", 0.5, 0.8333, 0.4811], ["N", 0.5, 0.3333, 0.4811], ["N", 0.6667, 0.6667, 0.4811], ["N", 0.8333, 1.0, 0.4811], ["N", 0.6667, 0.1667, 0.4811], ["N", 0.8333, 0.5, 0.4811], ["N", 0.0, 0.8333, 0.4811], ["N", 1.0, 0.3333, 0.4811], ["Ga", 0.1667, 0.6667, 0.4387], ["Ga", 0.3333, 1.0, 0.4387], ["Ga", 0.1667, 0.1667, 0.4387], ["Ga", 0.3333, 0.5, 0.4387], ["Ga", 0.5, 0.8333, 0.4387], ["Ga", 0.5, 0.3333, 0.4387], ["Ga", 0.6667, 0.6667, 0.4387], ["Ga", 0.8333, 1.0, 0.4387], ["Ga", 0.6667, 0.1667, 0.4387], ["Ga", 0.8333, 0.5, 0.4387], ["Ga", 0.0, 0.8333, 0.4387], ["Ga", 1.0, 0.3333, 0.4387], ["N", 0.0, 0.5, 0.4249], ["N", 0.1667, 0.8333, 0.4249], ["N", 0.0, 0.0, 0.4249], ["N", 0.1667, 0.3333, 0.4249], ["N", 0.3333, 0.6667, 0.4249], ["N", 0.3333, 0.1667, 0.4249], ["N", 0.5, 0.5, 0.4249], ["N", 0.6667, 0.8333, 0.4249], ["N", 0.5, 0.0, 0.4249], ["N", 0.6667, 0.3333, 0.4249], ["N", 0.8333, 0.6667, 0.4249], ["N", 0.8333, 0.1667, 0.4249], ["Ga", 0.0, 0.5, 0.3825], ["Ga", 0.1667, 0.8333, 0.3825], ["Ga", 0.0, 0.0, 0.3825], ["Ga", 0.1667, 0.3333, 0.3825], ["Ga", 0.3333, 0.6667, 0.3825], ["Ga", 0.3333, 0.1667, 0.3825], ["Ga", 0.5, 0.5, 0.3825], ["Ga", 0.6667, 0.8333, 0.3825], ["Ga", 0.5, 0.0, 0.3825], ["Ga", 0.6667, 0.3333, 0.3825], ["Ga", 0.8333, 0.6667, 0.3825], ["Ga", 0.8333, 0.1667, 0.3825], ["N", 0.1667, 0.6667, 0.3687], ["N", 0.3333, 1.0, 0.3687], ["N", 0.1667, 0.1667, 0.3687], ["N", 0.3333, 0.5, 0.3687], ["N", 0.5, 0.8333, 0.3687], ["N", 0.5, 0.3333, 0.3687], ["N", 0.6667, 0.6667, 0.3687], ["N", 0.8333, 1.0, 0.3687], ["N", 0.6667, 0.1667, 0.3687], ["N", 0.8333, 0.5, 0.3687], ["N", 0.0, 0.8333, 0.3687], ["N", 1.0, 0.3333, 0.3687], ["H", 0.3333, 1.0, 0.3466], ["H", 0.1667, 0.1667, 0.3466], ["H", 0.3333, 0.5, 0.3466], ["H", 0.5, 0.8333, 0.3466], ["H", 0.6667, 0.6667, 0.3466], ["H", 0.6667, 0.1667, 0.3466], ["H", 0.8333, 0.5, 0.3466], ["H", 0.0, 0.8333, 0.3466], ["H", 1.0, 0.3333, 0.3466], ["Ga", 0.0035, 0.4997, 0.0019], ["Ga", 0.1704, 0.8343, 0.9983], ["Ga", 0.004, 0.0023, 0.9992], ["Ga", 0.1669, 0.3358, 0.0038], ["Ga", 0.339, 0.6666, 0.0028], ["Ga", 0.3367, 0.1718, 0.0011], ["Ga", 0.5093, 0.5019, 0.9975], ["Ga", 0.6741, 0.8354, 0.9974], ["Ga", 0.498, 0.9955, 0.0003], ["Ga", 0.6707, 0.3369, 0.0033], ["Ga", 0.8393, 0.6708, 0.9976], ["Ga", 0.8275, 0.1655, 0.0004], ["N", 0.1702, 0.6682, 0.0145], ["N", 0.334, 0.0015, 0.0136], ["N", 0.1672, 0.1668, 0.0148], ["N", 0.3413, 0.5, 0.014], ["N", 0.5088, 0.8343, 0.0141], ["N", 0.5034, 0.3377, 0.0151], ["N", 0.6723, 0.6696, 0.0126], ["N", 0.8367, 0.0016, 0.0131], ["N", 0.6632, 0.165, 0.0147], ["N", 0.8393, 0.5065, 0.0138], ["N", 0.0042, 0.8355, 0.0131], ["N", 0.9955, 0.3291, 0.0153], ["Ga", 0.167, 0.6675, 0.0564], ["Ga", 0.3332, 0.9999, 0.0559], ["Ga", 0.1663, 0.1655, 0.0566], ["Ga", 0.3358, 0.5003, 0.0563], ["Ga", 0.5026, 0.8342, 0.0562], ["Ga", 0.4999, 0.3345, 0.0566], ["Ga", 0.6675, 0.6672, 0.0551], ["Ga", 0.8337, 0.9997, 0.0556], ["Ga", 0.6661, 0.1659, 0.0566], ["Ga", 0.8345, 0.5022, 0.0562], ["Ga", 0.0004, 0.8333, 0.0554], ["Ga", 0.9985, 0.3322, 0.057], ["N", 0.0, 0.5, 0.0701], ["N", 0.1667, 0.8333, 0.0701], ["N", 0.0, 0.0, 0.0701], ["N", 0.1667, 0.3333, 0.0701], ["N", 0.3333, 0.6667, 0.0701], ["N", 0.3333, 0.1667, 0.0701], ["N", 0.5, 0.5, 0.0701], ["N", 0.6667, 0.8333, 0.0701], ["N", 0.5, 0.0, 0.0701], ["N", 0.6667, 0.3333, 0.0701], ["N", 0.8333, 0.6667, 0.0701], ["N", 0.8333, 0.1667, 0.0701], ["Ga", 0.0, 0.5, 0.1125], ["Ga", 0.1667, 0.8333, 0.1125], ["Ga", 0.0, 0.0, 0.1125], ["Ga", 0.1667, 0.3333, 0.1125], ["Ga", 0.3333, 0.6667, 0.1125], ["Ga", 0.3333, 0.1667, 0.1125], ["Ga", 0.5, 0.5, 0.1125], ["Ga", 0.6667, 0.8333, 0.1125], ["Ga", 0.5, 0.0, 0.1125], ["Ga", 0.6667, 0.3333, 0.1125], ["Ga", 0.8333, 0.6667, 0.1125], ["Ga", 0.8333, 0.1667, 0.1125], ["N", 0.1667, 0.6667, 0.1263], ["N", 0.3333, 1.0, 0.1263], ["N", 0.1667, 0.1667, 0.1263], ["N", 0.3333, 0.5, 0.1263], ["N", 0.5, 0.8333, 0.1263], ["N", 0.5, 0.3333, 0.1263], ["N", 0.6667, 0.6667, 0.1263], ["N", 0.8333, 1.0, 0.1263], ["N", 0.6667, 0.1667, 0.1263], ["N", 0.8333, 0.5, 0.1263], ["N", 0.0, 0.8333, 0.1263], ["N", 1.0, 0.3333, 0.1263], ["Ga", 0.1667, 0.6667, 0.1687], ["Ga", 0.3333, 1.0, 0.1687], ["Ga", 0.1667, 0.1667, 0.1687], ["Ga", 0.3333, 0.5, 0.1687], ["Ga", 0.5, 0.8333, 0.1687], ["Ga", 0.5, 0.3333, 0.1687], ["Ga", 0.6667, 0.6667, 0.1687], ["Ga", 0.8333, 1.0, 0.1687], ["Ga", 0.6667, 0.1667, 0.1687], ["Ga", 0.8333, 0.5, 0.1687], ["Ga", 0.0, 0.8333, 0.1687], ["Ga", 1.0, 0.3333, 0.1687], ["N", 0.0, 0.5, 0.1825], ["N", 0.1667, 0.8333, 0.1825], ["N", 0.0, 0.0, 0.1825], ["N", 0.1667, 0.3333, 0.1825], ["N", 0.3333, 0.6667, 0.1825], ["N", 0.3333, 0.1667, 0.1825], ["N", 0.5, 0.5, 0.1825], ["N", 0.6667, 0.8333, 0.1825], ["N", 0.5, 0.0, 0.1825], ["N", 0.6667, 0.3333, 0.1825], ["N", 0.8333, 0.6667, 0.1825], ["N", 0.8333, 0.1667, 0.1825], ["Ga", 0.0, 0.5, 0.2249], ["Ga", 0.1667, 0.8333, 0.2249], ["Ga", 0.0, 0.0, 0.2249], ["Ga", 0.1667, 0.3333, 0.2249], ["Ga", 0.3333, 0.6667, 0.2249], ["Ga", 0.3333, 0.1667, 0.2249], ["Ga", 0.5, 0.5, 0.2249], ["Ga", 0.6667, 0.8333, 0.2249], ["Ga", 0.5, 0.0, 0.2249], ["Ga", 0.6667, 0.3333, 0.2249], ["Ga", 0.8333, 0.6667, 0.2249], ["Ga", 0.8333, 0.1667, 0.2249], ["N", 0.1667, 0.6667, 0.2388], ["N", 0.3333, 1.0, 0.2388], ["N", 0.1667, 0.1667, 0.2388], ["N", 0.3333, 0.5, 0.2388], ["N", 0.5, 0.8333, 0.2388], ["N", 0.5, 0.3333, 0.2388], ["N", 0.6667, 0.6667, 0.2388], ["N", 0.8333, 1.0, 0.2388], ["N", 0.6667, 0.1667, 0.2388], ["N", 0.8333, 0.5, 0.2388], ["N", 0.0, 0.8333, 0.2388], ["N", 1.0, 0.3333, 0.2388], ["H", 0.3333, 1.0, 0.2608], ["H", 0.1667, 0.1667, 0.2608], ["H", 0.3333, 0.5, 0.2608], ["H", 0.5, 0.8333, 0.2608], ["H", 0.6667, 0.6667, 0.2608], ["H", 0.6667, 0.1667, 0.2608], ["H", 0.8333, 0.5, 0.2608], ["H", 0.0, 0.8333, 0.2608], ["H", 1.0, 0.3333, 0.2608], ["N", 0.5276, 0.6615, 0.9054], ["Al", 0.7991, 0.689, 0.704], ["N", 0.8543, 0.8047, 0.8535], ["O", 0.0055, 0.1191, 0.7562], ["N", 0.6838, 0.3254, 0.7473], ["N", 0.0148, 0.0102, 0.9565], ["O", 0.5835, 0.4697, 0.7918], ["Al", 0.9663, 0.1296, 0.7904], ["Ta", 0.0668, 0.4111, 0.9318], ["O", 0.8575, 0.705, 0.9567], ["Al", 0.4781, 0.6757, 0.7833], ["O", 0.5856, 0.8159, 0.8604], ["Al", 0.8402, 0.0267, 0.9407], ["O", 0.6502, 0.688, 0.6885], ["Ta", 0.6091, 0.1451, 0.7194], ["O", 0.8721, 0.6863, 0.7887], ["Ta", 0.4099, 0.4748, 0.8922], ["O", 0.3001, 0.3891, 0.8558], ["Al", 0.1742, 0.4507, 0.7953], ["Al", 0.0748, 0.1546, 0.7228], ["Ta", 0.1675, 0.1929, 0.9409], ["O", 0.8225, 0.1593, 0.7969], ["Ta", 0.5557, 0.2987, 0.7754], ["Al", 0.1184, 0.2988, 0.8507], ["N", 0.8254, 0.546, 0.6972], ["Al", 0.7056, 0.6371, 0.7757], ["O", 0.5899, 0.2027, 0.8071], ["O", 0.1741, 0.8983, 0.6448], ["O", 0.3912, 0.2323, 0.7553], ["O", 0.6935, 0.9873, 0.9148], ["O", 0.3007, 0.7462, 0.8506], ["O", 0.5612, 0.5171, 0.958], ["Al", 0.8363, 0.4373, 0.7233], ["Ta", 0.24, 0.4932, 0.7221], ["O", 0.4393, 0.6048, 0.748], ["O", 0.0739, 0.837, 0.7493], ["Al", 0.5366, 0.5839, 0.7172], ["O", 0.3716, 0.1865, 0.6503], ["Al", 0.5034, 0.3636, 0.6639], ["O", 0.3436, 0.6741, 0.9634], ["O", 0.491, 0.5023, 0.6465], ["O", 0.9681, 0.8384, 0.6958], ["O", 0.3982, 0.2603, 0.822], ["O", 0.5506, 0.5417, 0.8541], ["O", 0.6317, 0.8429, 0.6474], ["O", 0.4158, 0.8642, 0.9075], ["O", 0.0716, 0.4307, 0.8585], ["O", 0.714, 0.8388, 0.9567], ["Ta", 0.114, 0.6469, 0.8411], ["Al", 0.1453, 0.0356, 0.882], ["Al", 0.553, 0.8373, 0.8982], ["O", 0.4648, 0.8224, 0.7986], ["Ta", 0.2929, 0.7725, 0.9389], ["O", 0.9718, 0.1637, 0.6957], ["Ta", 0.0588, 0.6941, 0.7721], ["O", 0.079, 0.7742, 0.8182], ["Al", 0.0218, 0.8492, 0.9433], ["O", 0.4727, 0.168, 0.7005], ["O", 0.1576, 0.3383, 0.964], ["O", 0.7952, 0.1479, 0.6483], ["O", 0.5511, 0.1668, 0.9215], ["O", 0.0935, 0.282, 0.8119], ["O", 0.6605, 0.3835, 0.6472], ["O", 0.9078, 0.3642, 0.9097], ["O", 0.3268, 0.9836, 0.7983], ["Al", 0.6363, 0.9944, 0.6609], ["O", 0.3569, 0.5261, 0.8053], ["O", 0.7989, 0.069, 0.8509], ["Al", 0.472, 0.8378, 0.8372], ["O", 0.3968, 0.5929, 0.6967], ["O", 0.2546, 0.0154, 0.8576], ["O", 0.1001, 0.3168, 0.6462], ["O", 0.5166, 0.0351, 0.7528], ["Al", 0.8314, 0.5118, 0.6604], ["O", 0.1872, 0.0889, 0.7142], ["Ta", 0.724, 0.159, 0.8292], ["O", 0.4832, 0.4026, 0.7013], ["Ta", 0.3948, 0.0927, 0.8299], ["O", 0.991, 0.1874, 0.9247], ["N", 0.3422, 0.2136, 0.9609], ["O", 0.4772, 0.9593, 0.961], ["Ta", 0.9628, 0.2928, 0.6721], ["N", 0.9726, 0.6094, 0.8697], ["O", 0.2418, 0.3996, 0.9141], ["Al", 0.4367, 0.4405, 0.8256], ["O", 0.699, 0.6365, 0.7382], ["O", 0.5085, 0.3905, 0.9052], ["O", 0.1702, 0.6019, 0.9183], ["O", 0.7881, 0.3176, 0.8507], ["O", 0.2367, 0.3243, 0.7208], ["O", 0.6202, 0.0082, 0.698], ["Al", 0.898, 0.9882, 0.8475], ["O", 0.9499, 0.9828, 0.8109], ["Al", 0.5024, 0.6629, 0.6632], ["Al", 0.3953, 0.9027, 0.7746], ["O", 0.0031, 0.4617, 0.9635], ["O", 0.9618, 0.9723, 0.6445], ["O", 0.4863, 0.004, 0.6475], ["O", 0.6673, 0.3426, 0.964], ["O", 0.5243, 0.0198, 0.8433], ["O", 0.3603, 0.6637, 0.6463], ["O", 0.2475, 0.7491, 0.7644], ["O", 0.1594, 0.4573, 0.7589], ["Al", 0.9149, 0.7288, 0.8828], ["O", 0.8026, 0.2811, 0.7036], ["O", 0.6484, 0.7355, 0.7932], ["O", 0.0578, 0.1176, 0.8635], ["O", 0.7735, 0.1207, 0.9615], ["N", 0.1668, 0.8268, 0.9568], ["O", 0.9623, 0.5411, 0.7499], ["Al", 0.9301, 0.8105, 0.8166], ["O", 0.8857, 0.6789, 0.6436], ["O", 0.0901, 0.5483, 0.8057], ["O", 0.266, 0.9088, 0.6966], ["O", 0.0424, 0.8761, 0.9032], ["O", 0.24, 0.1577, 0.9075], ["O", 0.7613, 0.6796, 0.903], ["Al", 0.6866, 0.6749, 0.939], ["Al", 0.9206, 0.4238, 0.875], ["Al", 0.3597, 0.239, 0.7179], ["O", 0.0861, 0.4515, 0.699], ["Al", 0.3398, 0.0089, 0.6655], ["O", 0.9397, 0.4472, 0.6472], ["Al", 0.1321, 0.9093, 0.7146], ["Al", 0.6654, 0.7025, 0.8702], ["Ta", 0.5178, 0.2983, 0.9398], ["Al", 0.0007, 0.8525, 0.6577], ["Al", 0.6171, 0.0672, 0.9377]]}, "structure_after_r2scan": {"lattice_angstrom": [[9.567, 5.524, 0.0], [-9.567, 5.524, 0.0], [0.0, 0.0, 46.191]], "sites_fractional": [["Ga", 0.9947, 0.4952, 0.6081], ["Ga", 0.1658, 0.8388, 0.6065], ["Ga", 0.9949, 0.0014, 0.6069], ["Ga", 0.1606, 0.3335, 0.6078], ["Ga", 0.334, 0.6678, 0.6091], ["Ga", 0.3324, 0.168, 0.6093], ["Ga", 0.4943, 0.5006, 0.6061], ["Ga", 0.6637, 0.8364, 0.6074], ["Ga", 0.4944, 0.9995, 0.6063], ["Ga", 0.6629, 0.3374, 0.6071], ["Ga", 0.8362, 0.6705, 0.605], ["Ga", 0.828, 0.1663, 0.6071], ["N", 0.1631, 0.6665, 0.5957], ["N", 0.3327, 0.0046, 0.5931], ["N", 0.1668, 0.1687, 0.5949], ["N", 0.3267, 0.4973, 0.5931], ["N", 0.4976, 0.8359, 0.5927], ["N", 0.4958, 0.3338, 0.5935], ["N", 0.6656, 0.6693, 0.5942], ["N", 0.8283, 0.002, 0.593], ["N", 0.6626, 0.1697, 0.5942], ["N", 0.8313, 0.4998, 0.5929], ["N", 0.0002, 0.8366, 0.5917], ["N", 0.9942, 0.3312, 0.593], ["Ga", 0.1664, 0.6664, 0.5523], ["Ga", 0.3335, 0.0012, 0.5511], ["Ga", 0.1674, 0.1673, 0.5521], ["Ga", 0.3318, 0.4995, 0.5513], ["Ga", 0.4995, 0.8334, 0.5512], ["Ga", 0.4991, 0.3329, 0.5513], ["Ga", 0.6666, 0.6675, 0.5514], ["Ga", 0.8325, 0.0001, 0.5511], ["Ga", 0.6663, 0.1671, 0.5515], ["Ga", 0.8334, 0.4996, 0.551], ["Ga", 0.0005, 0.8341, 0.5505], ["Ga", 0.9994, 0.3331, 0.5511], ["N", 0.0, 0.5, 0.5373], ["N", 0.1667, 0.8333, 0.5373], ["N", 0.0, 0.0, 0.5373], ["N", 0.1667, 0.3333, 0.5373], ["N", 0.3333, 0.6667, 0.5373], ["N", 0.3333, 0.1667, 0.5373], ["N", 0.5, 0.5, 0.5373], ["N", 0.6667, 0.8333, 0.5373], ["N", 0.5, 0.0, 0.5373], ["N", 0.6667, 0.3333, 0.5373], ["N", 0.8333, 0.6667, 0.5373], ["N", 0.8333, 0.1667, 0.5373], ["Ga", 0.0, 0.5, 0.495], ["Ga", 0.1667, 0.8333, 0.495], ["Ga", 0.0, 0.0, 0.495], ["Ga", 0.1667, 0.3333, 0.495], ["Ga", 0.3333, 0.6667, 0.495], ["Ga", 0.3333, 0.1667, 0.495], ["Ga", 0.5, 0.5, 0.495], ["Ga", 0.6667, 0.8333, 0.495], ["Ga", 0.5, 0.0, 0.495], ["Ga", 0.6667, 0.3333, 0.495], ["Ga", 0.8333, 0.6667, 0.495], ["Ga", 0.8333, 0.1667, 0.495], ["N", 0.1667, 0.6667, 0.4811], ["N", 0.3333, 1.0, 0.4811], ["N", 0.1667, 0.1667, 0.4811], ["N", 0.3333, 0.5, 0.4811], ["N", 0.5, 0.8333, 0.4811], ["N", 0.5, 0.3333, 0.4811], ["N", 0.6667, 0.6667, 0.4811], ["N", 0.8333, 1.0, 0.4811], ["N", 0.6667, 0.1667, 0.4811], ["N", 0.8333, 0.5, 0.4811], ["N", 0.0, 0.8333, 0.4811], ["N", 1.0, 0.3333, 0.4811], ["Ga", 0.1667, 0.6667, 0.4387], ["Ga", 0.3333, 1.0, 0.4387], ["Ga", 0.1667, 0.1667, 0.4387], ["Ga", 0.3333, 0.5, 0.4387], ["Ga", 0.5, 0.8333, 0.4387], ["Ga", 0.5, 0.3333, 0.4387], ["Ga", 0.6667, 0.6667, 0.4387], ["Ga", 0.8333, 1.0, 0.4387], ["Ga", 0.6667, 0.1667, 0.4387], ["Ga", 0.8333, 0.5, 0.4387], ["Ga", 0.0, 0.8333, 0.4387], ["Ga", 1.0, 0.3333, 0.4387], ["N", 0.0, 0.5, 0.4249], ["N", 0.1667, 0.8333, 0.4249], ["N", 0.0, 0.0, 0.4249], ["N", 0.1667, 0.3333, 0.4249], ["N", 0.3333, 0.6667, 0.4249], ["N", 0.3333, 0.1667, 0.4249], ["N", 0.5, 0.5, 0.4249], ["N", 0.6667, 0.8333, 0.4249], ["N", 0.5, 0.0, 0.4249], ["N", 0.6667, 0.3333, 0.4249], ["N", 0.8333, 0.6667, 0.4249], ["N", 0.8333, 0.1667, 0.4249], ["Ga", 0.0, 0.5, 0.3825], ["Ga", 0.1667, 0.8333, 0.3825], ["Ga", 0.0, 0.0, 0.3825], ["Ga", 0.1667, 0.3333, 0.3825], ["Ga", 0.3333, 0.6667, 0.3825], ["Ga", 0.3333, 0.1667, 0.3825], ["Ga", 0.5, 0.5, 0.3825], ["Ga", 0.6667, 0.8333, 0.3825], ["Ga", 0.5, 0.0, 0.3825], ["Ga", 0.6667, 0.3333, 0.3825], ["Ga", 0.8333, 0.6667, 0.3825], ["Ga", 0.8333, 0.1667, 0.3825], ["N", 0.1667, 0.6667, 0.3687], ["N", 0.3333, 1.0, 0.3687], ["N", 0.1667, 0.1667, 0.3687], ["N", 0.3333, 0.5, 0.3687], ["N", 0.5, 0.8333, 0.3687], ["N", 0.5, 0.3333, 0.3687], ["N", 0.6667, 0.6667, 0.3687], ["N", 0.8333, 1.0, 0.3687], ["N", 0.6667, 0.1667, 0.3687], ["N", 0.8333, 0.5, 0.3687], ["N", 0.0, 0.8333, 0.3687], ["N", 1.0, 0.3333, 0.3687], ["H", 0.3333, 1.0, 0.3466], ["H", 0.1667, 0.1667, 0.3466], ["H", 0.3333, 0.5, 0.3466], ["H", 0.5, 0.8333, 0.3466], ["H", 0.6667, 0.6667, 0.3466], ["H", 0.6667, 0.1667, 0.3466], ["H", 0.8333, 0.5, 0.3466], ["H", 0.0, 0.8333, 0.3466], ["H", 1.0, 0.3333, 0.3466], ["Ga", 0.003, 0.4971, 0.0017], ["Ga", 0.1701, 0.8313, 0.9982], ["Ga", 0.0041, 0.9999, 0.9991], ["Ga", 0.1672, 0.3342, 0.0034], ["Ga", 0.339, 0.6651, 0.0029], ["Ga", 0.3369, 0.1697, 0.001], ["Ga", 0.5093, 0.4997, 0.9977], ["Ga", 0.6737, 0.8326, 0.9974], ["Ga", 0.4981, 0.9936, 0.0001], ["Ga", 0.6702, 0.3348, 0.0034], ["Ga", 0.8389, 0.6687, 0.9975], ["Ga", 0.8272, 0.1629, 0.0005], ["N", 0.1699, 0.6656, 0.0144], ["N", 0.3341, 0.9992, 0.0134], ["N", 0.1675, 0.1655, 0.0146], ["N", 0.3411, 0.4982, 0.0138], ["N", 0.5088, 0.8329, 0.0141], ["N", 0.5031, 0.3358, 0.0151], ["N", 0.6723, 0.6674, 0.0126], ["N", 0.8367, 0.9992, 0.013], ["N", 0.6632, 0.163, 0.0146], ["N", 0.839, 0.5046, 0.0137], ["N", 0.0041, 0.8333, 0.013], ["N", 0.9959, 0.327, 0.0152], ["Ga", 0.1669, 0.6673, 0.0564], ["Ga", 0.3332, 0.9996, 0.0558], ["Ga", 0.1662, 0.1655, 0.0565], ["Ga", 0.3357, 0.5, 0.0563], ["Ga", 0.5026, 0.8341, 0.0562], ["Ga", 0.4998, 0.3343, 0.0566], ["Ga", 0.6675, 0.667, 0.0552], ["Ga", 0.8336, 0.9993, 0.0556], ["Ga", 0.6659, 0.1656, 0.0566], ["Ga", 0.8345, 0.5021, 0.0562], ["Ga", 0.0005, 0.8331, 0.0554], ["Ga", 0.9987, 0.332, 0.0569], ["N", 0.0, 0.5, 0.0701], ["N", 0.1667, 0.8333, 0.0701], ["N", 0.0, 0.0, 0.0701], ["N", 0.1667, 0.3333, 0.0701], ["N", 0.3333, 0.6667, 0.0701], ["N", 0.3333, 0.1667, 0.0701], ["N", 0.5, 0.5, 0.0701], ["N", 0.6667, 0.8333, 0.0701], ["N", 0.5, 0.0, 0.0701], ["N", 0.6667, 0.3333, 0.0701], ["N", 0.8333, 0.6667, 0.0701], ["N", 0.8333, 0.1667, 0.0701], ["Ga", 0.0, 0.5, 0.1125], ["Ga", 0.1667, 0.8333, 0.1125], ["Ga", 0.0, 0.0, 0.1125], ["Ga", 0.1667, 0.3333, 0.1125], ["Ga", 0.3333, 0.6667, 0.1125], ["Ga", 0.3333, 0.1667, 0.1125], ["Ga", 0.5, 0.5, 0.1125], ["Ga", 0.6667, 0.8333, 0.1125], ["Ga", 0.5, 0.0, 0.1125], ["Ga", 0.6667, 0.3333, 0.1125], ["Ga", 0.8333, 0.6667, 0.1125], ["Ga", 0.8333, 0.1667, 0.1125], ["N", 0.1667, 0.6667, 0.1263], ["N", 0.3333, 1.0, 0.1263], ["N", 0.1667, 0.1667, 0.1263], ["N", 0.3333, 0.5, 0.1263], ["N", 0.5, 0.8333, 0.1263], ["N", 0.5, 0.3333, 0.1263], ["N", 0.6667, 0.6667, 0.1263], ["N", 0.8333, 1.0, 0.1263], ["N", 0.6667, 0.1667, 0.1263], ["N", 0.8333, 0.5, 0.1263], ["N", 0.0, 0.8333, 0.1263], ["N", 1.0, 0.3333, 0.1263], ["Ga", 0.1667, 0.6667, 0.1687], ["Ga", 0.3333, 1.0, 0.1687], ["Ga", 0.1667, 0.1667, 0.1687], ["Ga", 0.3333, 0.5, 0.1687], ["Ga", 0.5, 0.8333, 0.1687], ["Ga", 0.5, 0.3333, 0.1687], ["Ga", 0.6667, 0.6667, 0.1687], ["Ga", 0.8333, 1.0, 0.1687], ["Ga", 0.6667, 0.1667, 0.1687], ["Ga", 0.8333, 0.5, 0.1687], ["Ga", 0.0, 0.8333, 0.1687], ["Ga", 1.0, 0.3333, 0.1687], ["N", 0.0, 0.5, 0.1825], ["N", 0.1667, 0.8333, 0.1825], ["N", 0.0, 0.0, 0.1825], ["N", 0.1667, 0.3333, 0.1825], ["N", 0.3333, 0.6667, 0.1825], ["N", 0.3333, 0.1667, 0.1825], ["N", 0.5, 0.5, 0.1825], ["N", 0.6667, 0.8333, 0.1825], ["N", 0.5, 0.0, 0.1825], ["N", 0.6667, 0.3333, 0.1825], ["N", 0.8333, 0.6667, 0.1825], ["N", 0.8333, 0.1667, 0.1825], ["Ga", 0.0, 0.5, 0.2249], ["Ga", 0.1667, 0.8333, 0.2249], ["Ga", 0.0, 0.0, 0.2249], ["Ga", 0.1667, 0.3333, 0.2249], ["Ga", 0.3333, 0.6667, 0.2249], ["Ga", 0.3333, 0.1667, 0.2249], ["Ga", 0.5, 0.5, 0.2249], ["Ga", 0.6667, 0.8333, 0.2249], ["Ga", 0.5, 0.0, 0.2249], ["Ga", 0.6667, 0.3333, 0.2249], ["Ga", 0.8333, 0.6667, 0.2249], ["Ga", 0.8333, 0.1667, 0.2249], ["N", 0.1667, 0.6667, 0.2388], ["N", 0.3333, 1.0, 0.2388], ["N", 0.1667, 0.1667, 0.2388], ["N", 0.3333, 0.5, 0.2388], ["N", 0.5, 0.8333, 0.2388], ["N", 0.5, 0.3333, 0.2388], ["N", 0.6667, 0.6667, 0.2388], ["N", 0.8333, 1.0, 0.2388], ["N", 0.6667, 0.1667, 0.2388], ["N", 0.8333, 0.5, 0.2388], ["N", 0.0, 0.8333, 0.2388], ["N", 1.0, 0.3333, 0.2388], ["H", 0.3333, 1.0, 0.2608], ["H", 0.1667, 0.1667, 0.2608], ["H", 0.3333, 0.5, 0.2608], ["H", 0.5, 0.8333, 0.2608], ["H", 0.6667, 0.6667, 0.2608], ["H", 0.6667, 0.1667, 0.2608], ["H", 0.8333, 0.5, 0.2608], ["H", 0.0, 0.8333, 0.2608], ["H", 1.0, 0.3333, 0.2608], ["N", 0.5279, 0.6525, 0.9063], ["Al", 0.8023, 0.6822, 0.7042], ["N", 0.8539, 0.7941, 0.853], ["O", 0.0072, 0.1097, 0.7556], ["N", 0.6788, 0.3169, 0.7472], ["N", 0.0128, 0.0039, 0.9562], ["O", 0.5842, 0.4615, 0.7918], ["Al", 0.9687, 0.1202, 0.79], ["Ta", 0.0667, 0.4081, 0.9318], ["O", 0.8556, 0.6991, 0.9566], ["Al", 0.479, 0.6653, 0.7835], ["O", 0.585, 0.8044, 0.861], ["Al", 0.8395, 0.0192, 0.9411], ["O", 0.6531, 0.6798, 0.6884], ["Ta", 0.609, 0.1341, 0.7198], ["O", 0.8735, 0.6775, 0.7885], ["Ta", 0.4107, 0.4668, 0.8922], ["O", 0.2993, 0.3778, 0.8558], ["Al", 0.1751, 0.4398, 0.7955], ["Al", 0.0767, 0.1458, 0.7222], ["Ta", 0.1656, 0.1878, 0.9402], ["O", 0.8238, 0.1495, 0.7958], ["Ta", 0.5521, 0.2888, 0.7757], ["Al", 0.1177, 0.2883, 0.851], ["N", 0.8288, 0.5391, 0.6976], ["Al", 0.7068, 0.6283, 0.7756], ["O", 0.5883, 0.1899, 0.8067], ["O", 0.1774, 0.897, 0.645], ["O", 0.3889, 0.2241, 0.7552], ["O", 0.6921, 0.9798, 0.915], ["O", 0.3013, 0.7338, 0.8502], ["O", 0.5603, 0.5084, 0.958], ["Al", 0.8345, 0.4278, 0.7238], ["Ta", 0.2429, 0.4852, 0.7223], ["O", 0.4408, 0.5942, 0.7481], ["O", 0.0755, 0.8238, 0.7488], ["Al", 0.539, 0.5754, 0.7171], ["O", 0.3759, 0.1835, 0.6503], ["Al", 0.5069, 0.3603, 0.6635], ["O", 0.3437, 0.6701, 0.9634], ["O", 0.4932, 0.498, 0.6463], ["O", 0.9703, 0.8323, 0.6957], ["O", 0.4007, 0.2511, 0.822], ["O", 0.549, 0.5336, 0.8545], ["O", 0.6343, 0.8383, 0.6474], ["O", 0.4127, 0.8539, 0.9067], ["O", 0.071, 0.4211, 0.8583], ["O", 0.7121, 0.832, 0.9568], ["Ta", 0.1135, 0.6338, 0.8412], ["Al", 0.1445, 0.0277, 0.8819], ["Al", 0.5519, 0.8281, 0.8989], ["O", 0.4654, 0.8119, 0.7989], ["Ta", 0.295, 0.7706, 0.9392], ["O", 0.9728, 0.1554, 0.6954], ["Ta", 0.0595, 0.6827, 0.7723], ["O", 0.0794, 0.7621, 0.8182], ["Al", 0.0199, 0.8429, 0.9434], ["O", 0.4718, 0.1547, 0.7004], ["O", 0.1605, 0.3357, 0.9634], ["O", 0.7965, 0.1434, 0.6483], ["O", 0.5518, 0.1619, 0.9213], ["O", 0.0943, 0.271, 0.8121], ["O", 0.6639, 0.3811, 0.6471], ["O", 0.9075, 0.356, 0.9093], ["O", 0.3251, 0.9736, 0.7981], ["Al", 0.6382, 0.9894, 0.661], ["O", 0.3581, 0.5158, 0.8053], ["O", 0.7962, 0.0563, 0.8499], ["Al", 0.4727, 0.8274, 0.8375], ["O", 0.3996, 0.5853, 0.6967], ["O", 0.2514, 0.0051, 0.8572], ["O", 0.1012, 0.3114, 0.6462], ["O", 0.5163, 0.024, 0.7531], ["Al", 0.8348, 0.5074, 0.6607], ["O", 0.1892, 0.0796, 0.7136], ["Ta", 0.7251, 0.1493, 0.828], ["O", 0.4855, 0.3936, 0.7011], ["Ta", 0.3946, 0.0811, 0.83], ["O", 0.9899, 0.1789, 0.9247], ["N", 0.3396, 0.2039, 0.9605], ["O", 0.4764, 0.9548, 0.9606], ["Ta", 0.9651, 0.2873, 0.6723], ["N", 0.9715, 0.5995, 0.8694], ["O", 0.2391, 0.3923, 0.9132], ["Al", 0.4355, 0.4294, 0.8261], ["O", 0.7009, 0.6292, 0.7381], ["O", 0.5098, 0.3832, 0.9049], ["O", 0.1704, 0.5976, 0.9185], ["O", 0.7893, 0.3086, 0.8495], ["O", 0.238, 0.3154, 0.72], ["O", 0.6201, 0.9988, 0.6981], ["Al", 0.8971, 0.9779, 0.8468], ["O", 0.9519, 0.973, 0.8105], ["Al", 0.5051, 0.6579, 0.6633], ["Al", 0.395, 0.8918, 0.7751], ["O", 0.0012, 0.4569, 0.9633], ["O", 0.9636, 0.9678, 0.6446], ["O", 0.4889, 0.9999, 0.6475], ["O", 0.6657, 0.3333, 0.964], ["O", 0.5239, 0.0087, 0.8428], ["O", 0.3635, 0.6597, 0.6463], ["O", 0.2489, 0.738, 0.7643], ["O", 0.1617, 0.4445, 0.759], ["Al", 0.9154, 0.72, 0.8828], ["O", 0.8019, 0.2718, 0.7042], ["O", 0.6495, 0.7266, 0.7931], ["O", 0.0557, 0.1075, 0.8634], ["O", 0.773, 0.1147, 0.9615], ["N", 0.1657, 0.8215, 0.9566], ["O", 0.9612, 0.5271, 0.7508], ["Al", 0.9322, 0.8006, 0.8165], ["O", 0.8886, 0.6747, 0.6438], ["O", 0.0901, 0.5362, 0.8056], ["O", 0.2676, 0.8975, 0.6965], ["O", 0.0413, 0.8697, 0.9032], ["O", 0.2392, 0.1538, 0.9068], ["O", 0.7616, 0.6735, 0.9027], ["Al", 0.6833, 0.6674, 0.9387], ["Al", 0.9187, 0.4132, 0.8746], ["Al", 0.3613, 0.2306, 0.7177], ["O", 0.0885, 0.4442, 0.6992], ["Al", 0.3442, 0.0054, 0.6663], ["O", 0.9418, 0.442, 0.6473], ["Al", 0.1342, 0.899, 0.7144], ["Al", 0.6674, 0.6946, 0.8703], ["Ta", 0.5171, 0.2921, 0.94], ["Al", 0.0035, 0.8488, 0.6577], ["Al", 0.6194, 0.0639, 0.9377]]}, "definitions": "The barrier for holes is the channel's valence edge less the insulator's, and that for electrons is the insulator's conduction edge less the channel's. By our own rule, the glass's valence edge passes over one filled level for every 20 anions, which in oxides usually puts it 0.2 to 0.7 eV under the highest, and with nitrogen can put it further. Its conduction edge passes over up to as many empty levels that are spread over fewer than ten atoms.", "run_times": ["r²SCAN and HSE06 on the channel's crystal (4 atoms): 11 s on 16 vCPUs (Intel Xeon).", "melt, quench and vibrations of the glass with PET-MAD, 6 runs (117 atoms): 2,170 to 2,951 s each on 4 vCPUs (AMD EPYC).", "r²SCAN relaxation of the glass in the DFT code, 6 runs (117 atoms): 241 to 539 s each on 16 vCPUs (AMD EPYC, Intel Xeon).", "levels of the glass in the DFT code, once with HSE06 and twice with dielectric-dependent PBE0, 6 runs (117 atoms): 189 to 455 s each on 16 vCPUs (AMD EPYC).", "melt and quench of the insulator on the channel with PET-MAD, 10 runs (296 atoms): 775 to 1,943 s each on 16 vCPUs (AMD EPYC, Intel Xeon).", "r²SCAN relaxation of the stack in the DFT code, 10 runs (386 atoms): 310 to 658 s each on 16 vCPUs (AMD EPYC, Intel Xeon)."]}